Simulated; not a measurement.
{"formula": "Ca2AlVO5", "space_group": "Cm", "property": "band gap", "method": {"name": "HSE06, without phonons or spin–orbit coupling", "program": "dft", "known_error": "In our tests on seven magnetic oxides of Ti or V, HSE06's gap was 0.9 to 2.2 eV wider than the measured one."}, "notes": ["Whether the gap is direct is judged in the zone of the magnetic cell, which is twice as large as the crystal's primitive cell and folds its bands.", "Excitations within a partly filled d shell can absorb light far below this gap.", "The remaining notes are on the crystal's structure and ground state.", "r²SCAN+U can choose the wrong magnetic order, or give one to a crystal that really has none.", "With a U, an order of the d orbitals can distort a crystal far more than it really does."], "structure": {"cell": {"a": 7.719, "b": 14.328, "c": 5.347, "beta": 133.24}, "sites": [["Ca", "4b", 0, 0.1401, 0], ["Ca", "4b", 0.0642, 0.3597, 0.0596], ["Al", "2a", 0.1082, 0, 0.5714], ["Al", "2a", 0.4564, 0, 0.418], ["V", "4b", 0.0321, 0.25, 0.5405], ["O", "2a", 0.1805, 0, 0.3136], ["O", "2a", 0.3828, 0, 0.0157], ["O", "4b", 0.1033, 0.3961, 0.6323], ["O", "4b", 0.2798, 0.2351, 0.536], ["O", "4b", 0.2844, 0.2343, 0.0403], ["O", "4b", 0.4603, 0.3959, 0.4878]], "relaxed_in": "r²SCAN+U (U = 1 eV on V)", "starting_structure": "a calculated one from the Materials Project"}, "values": {"band_gap_eV": 2.64, "gap_type": "indirect", "least_direct_gap_eV": 2.78, "sizes_of_the_largest_moments_within_atomic_spheres_μB": {"V": 1.47}}, "ground_state": {"method": "r²SCAN+U", "program": "dft", "energy_above_hull_meV_per_atom": 0, "band_gap_eV": 1.24, "magnetic_order": "antiferromagnetic"}, "notes_on_the_results": {"notes": ["The remaining notes are on the crystal's structure and ground state.", "The crystal's relaxation began in space group Ima2 with 18 atoms in the primitive cell, and didn't keep that symmetry."]}, "run_times": {"this_property": ["HSE06 single point with band energies (36 atoms, 3×3×3 k-mesh, bands at 7 k-points, spin-polarised): 3.8 min on 16 vCPUs (AMD EPYC)."]}}